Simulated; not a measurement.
{"formula": "Cs2WSe4", "space_group": "Pnma", "property": "band gap", "method": {"name": "HSE06, without phonons or spin–orbit coupling, but for the values that name the coupling", "program": "dft", "known_error": "In our tests on 150 semiconductors to which it gave 1 to 4 eV, HSE06 missed the measured gap by 0.3 eV on average, and was up to about 1 eV too narrow in ionic ones."}, "notes": ["The change that spin–orbit coupling makes to the gap is from HSE06 made self-consistent with it."], "values": {"band_gap_eV": 2.26, "gap_type": "direct", "valence_top_at": "Γ", "conduction_bottom_at": "Γ", "least_direct_gap_eV": 2.26, "band_gap_with_spin_orbit_eV": 2.23, "least_direct_gap_with_spin_orbit_eV": 2.23}, "structure": {"cell": {"a": 10.355, "b": 7.457, "c": 13.093}, "sites": [["Cs", "4c", 0.041, 0.25, 0.1624], ["Cs", "4c", 0.3403, 0.25, 0.8954], ["W", "4c", 0.249, 0.25, 0.5789], ["Se", "4c", 0.2087, 0.25, 0.405], ["Se", "4c", 0.4701, 0.25, 0.6114], ["Se", "8d", 0.1555, 0.5014, 0.6509]], "relaxed_in": "r²SCAN+rVV10", "starting_structure": "a calculated one from the Open Quantum Materials Database"}, "ground_state": {"method": "r²SCAN+rVV10", "program": "dft", "energy_above_hull_meV_per_atom": 0, "band_gap_eV": 1.79, "band_gap_with_spin_orbit_eV": 1.75, "magnetic_order": "none"}, "run_times": {"this_property": ["HSE06 single point with band energies (28 atoms, 4 k-points, bands at 6 k-points): 53 s on 32 vCPUs (AMD EPYC).", "HSE06 single point (28 atoms, 4 k-points): 12 s on 32 vCPUs (AMD EPYC).", "HSE06+SOC single point (28 atoms, 4 k-points): 1.9 min on 32 vCPUs (Intel Xeon).", "Together these used 94 vCPU-minutes."]}}